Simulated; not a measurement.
{"formula": "Mg3ZnO4", "space_group": "P-43m", "property": "Raman spectrum", "method": {"name": "harmonic modes at Γ, from force constants, Born charges and Raman tensors by perturbation theory in r²SCAN, with Placzek's formula for a powder's areas at 532 nm and 300 K, off resonance", "program": "The DFT code, with our own scripts for the modes, their symmetries and their areas", "known_error": "In our tests on 40 insulators, half of 110 measured Raman lines were met within 1.4%, and nine in ten within 7%; the line of largest area was the one that is measured strongest in 8 of 10 crystals (whose spectra we took from memory), and no efficiency was set against a measured one."}, "notes": ["Strongest means of largest area. Widths aren't calculated, and a narrow line may stand taller.", "Only a few kinds of bond are examined in naming a mode's motion, so it may also stretch others.", "Stability away from Γ wasn't calculated.", "The remaining notes are on the crystal's structure and ground state.", "The gap in r²SCAN is typically 20 to 30% too narrow, by our tests."], "caution": "Some of these results are doubtful; see the notes after them.", "structure": {"cell": {"a": 4.557}, "sites": [["Mg", "3c", 0, 0.5, 0.5], ["Zn", "1a", 0, 0, 0], ["O", "4e", 0.2518, 0.2518, 0.2518]], "relaxed_in": "r²SCAN", "starting_structure": "a calculated one from the Alexandria database"}, "values": {"lines_allowed_by_symmetry": 6, "strongest_line_cm-1": 407, "strongest_line_percent_of_area": 37, "strongest_line_efficiency_1e-9_per_cm_per_sr": 12, "total_efficiency_1e-9_per_cm_per_sr": 32, "lines": [{"frequency_cm-1": 186, "symmetry": "T2", "area_percent_of_strongest": 35, "kinetic_energy_and_motion": "Zn 53%, Mg 28%, O 18%"}, {"frequency_cm-1": 407, "symmetry": "T2", "area_percent_of_strongest": 100, "kinetic_energy_and_motion": "O 53%, Mg 33%; stretches Zn–O"}, {"frequency_cm-1": 480, "symmetry": "T2", "area_percent_of_strongest": 71, "kinetic_energy_and_motion": "Mg 66%, O 34%; stretches Mg–O"}, {"frequency_cm-1": 527, "symmetry": "T2", "area_percent_of_strongest": 54, "kinetic_energy_and_motion": "O 64%, Mg 36%; stretches Mg–O"}, {"frequency_cm-1": 538, "symmetry": "E", "area_percent_of_strongest": 3, "kinetic_energy_and_motion": "O 100%; stretches Mg–O"}, {"frequency_cm-1": 547, "symmetry": "A1", "area_percent_of_strongest": 5, "kinetic_energy_and_motion": "O 100%; stretches Zn–O"}], "optical_modes_by_where_symmetry_allows_them": {"Raman": "A1 + E", "Raman and infrared": "4T2", "neither Raman nor infrared": "2T1"}, "mean_electronic_permittivity": 3.12}, "ground_state": {"method": "r²SCAN", "program": "dft", "energy_above_hull_meV_per_atom": 107, "magnetic_order": "none"}, "notes_on_the_results": {"notes": ["The line at 480 cm⁻¹ is 71% as strong as the strongest, so the calculation's error could make them change places.", "Polar modes are given at their transverse frequencies, with only the Raman area that is scattered within about 15 cm⁻¹ of those. Their longitudinal and oblique waves scatter at other frequencies, up to 690 cm⁻¹, and are left out of the lines, the total and the shares.", "The remaining notes are on the crystal's structure and ground state.", "Another structure of this formula, one from the Materials Project in space group Pm-3m, lies 85 meV per atom below the crystal."]}, "run_times": {"this_property": ["r²SCAN DFPT Γ-point phonons, permittivity and Born charges with their ground state (8 atoms, 5×5×5 k-mesh, further k-points of its own for the field's response): 24 s on 4 vCPUs (AMD EPYC).", "r²SCAN DFPT Raman tensors and χ⁽²⁾ with their ground state (8 atoms, 4×4×4 k-mesh, 5×5×5 k-mesh for the density and further k-points of its own for the field's response): 20 s on 16 vCPUs (AMD EPYC).", "Together these used 6.9 vCPU-minutes."]}}